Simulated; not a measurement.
{"formula": "Rb3Sc3HfSe8", "space_group": "R-3m", "property": "effective masses", "method": {"name": "r²SCAN+rVV10 without spin–orbit coupling or phonons, as the bare bands' conductivity masses, averaged over each edge's carriers at 300 K", "program": "The DFT code and BoltzTraP2 26.3.1", "known_error": "In our tests against HSE06 with spin–orbit coupling, r²SCAN's mean masses were 8% off for the electrons of 12 semiconductors and 13% off for the holes of nine, which were mostly too light."}, "notes": ["A carrier's mass is the harmonic mean over directions.", "The distance to the next band is the least at one k-point, among the states within 0.1 eV of the edge.", "Spin–orbit coupling splits a degenerate valence top, and can make the holes' density-of-states mass lighter.", "The remaining notes are on the crystal's structure and ground state.", "The gap in r²SCAN+rVV10 is typically 20 to 30% too narrow, by our tests.", "With spin–orbit coupling a gap in r²SCAN+rVV10 is usually too narrow, so it needn't be nearer the real one than the gap without."], "structure": {"cell": {"a": 7.829, "c": 24.024}, "sites": [["Rb", "9d", 0.5, 0, 0.5], ["Sc", "9e", 0.5, 0, 0], ["Hf", "3a", 0, 0, 0], ["Se", "6c", 0, 0, 0.2711], ["Se", "18h", 0.1652, 0.8348, 0.0623]], "relaxed_in": "r²SCAN+rVV10", "starting_structure": "a calculated one from the Alexandria database"}, "values": {"electron_mass_mₑ": 0.74, "electron_masses_by_direction_mₑ": {"in the ab plane": 0.6, "along c": 1.3}, "electron_density_of_states_mass_mₑ": 0.71, "effective_density_of_conduction_states_at_300_K_per_cm3": 1.5e+19, "conduction_bottom_at": "Γ", "distance_to_the_next_conduction_band_eV": 0.14, "hole_mass_mₑ": 0.57, "hole_masses_by_direction_mₑ": {"in the ab plane": 0.39, "along c": 10}, "hole_density_of_states_mass_mₑ": 1.5, "effective_density_of_valence_states_at_300_K_per_cm3": 4.7e+19, "valence_top_at": "Γ", "distance_to_the_next_valence_band_eV": 0.0}, "ground_state": {"method": "r²SCAN+rVV10", "program": "dft", "energy_above_hull_meV_per_atom": 2, "magnetic_order": "none"}, "notes_on_the_results": {"notes": ["Two bands meet at the valence top, to within 5 meV."]}, "run_times": {"this_property": ["r²SCAN+rVV10 single point with band energies, 6 runs (15 atoms, 25 k-points): from 7 s (bands at 24 k-points) to 42 s (bands at 320 k-points) on 16 vCPUs, summing to 2.4 min.", "BoltzTraP2, band interpolation and Boltzmann transport (15 atoms, 5 bands, 301 irreducible k-points): 12 s on 4 vCPUs (AMD EPYC).", "Together these used 39 vCPU-minutes."]}}